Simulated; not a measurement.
{"formula": "KNaCa2Cl6", "space_group": "R3", "property": "relaxed structure and formation energy", "method": {"name": "r²SCAN+rVV10", "program": "dft"}, "notes": ["A learned potential took the relaxation's first steps, and DFT finished it. No distortion of lower symmetry was looked for, except any that an order of spins or orbitals brings, so the crystal may be unstable against one.", "The hull is built from a list of measured and predicted phases of these elements, in the same method. Most of those were relaxed by a learned potential and then loosely by DFT, which in a few left the potential's cell as it was.", "A label such as Ca1 counts that element's sites, in the structure's order.", "The formation energy is relative to bcc K, bcc Na, fcc Ca and Cl₂ molecules.", "Our list of phases has no other structure of this formula, so none was compared.", "The gap of a halide in r²SCAN+rVV10 is typically 25 to 35% too narrow, by our tests."], "values": {"formation_energy_eV_per_atom": -2.56, "energy_above_hull_meV_per_atom": 31, "cohesive_energy_eV_per_atom": 4.0, "band_gap_eV": 6.13, "gap_is_direct": true, "least_direct_gap_eV": 6.13, "density_g_per_cm3": 2.14, "volume_Å3_per_atom": 27.59, "magnetic_order": "none", "dimensions_of_bonding": 3, "is_polar": true, "nearest_neighbours_Å": {"Ca–Cl": 2.69, "Na–Cl": 2.82, "K–Cl": 3.0}, "neighbours": {"K": "6 Cl (3 at 3.00 and 3 at 3.24 Å) [KCl₆ octahedron, angles 73 to 114°]", "Na": "6 Cl (3 at 2.82 and 3 at 2.88 Å) [NaCl₆ octahedron, angles 77 to 107°]", "Ca1": "6 Cl (3 at 2.72 and 3 at 2.74 Å) [CaCl₆ octahedron, angles 82 to 97°]", "Ca2": "6 Cl (3 at 2.69 and 3 at 2.75 Å) [CaCl₆ octahedron, angles 84 to 95°]", "Cl1": "2 Ca at 2.72 and 2.75 Å, 1 Na at 2.82 Å and 1 K at 3.24 Å", "Cl2": "2 Ca at 2.69 and 2.74 Å, 1 Na at 2.88 Å and 1 K at 3.00 Å"}, "shortest_distances_of_other_pairs_Å": {"Na–Ca": 3.79, "K–Ca": 3.99}, "lowest_mixture_of_other_formulas": [{"formula": "KCa2Cl5", "space_group": "P2_1/c", "share_of_atoms": 0.8, "formation_energy_eV_per_atom": -2.702, "structure_is_by_analogy": true}, {"formula": "NaCl", "space_group": "Fm-3m", "share_of_atoms": 0.2, "formation_energy_eV_per_atom": -2.147, "structure_is_from": "the Materials Project"}], "energy_above_that_mixture_meV_per_atom": 31}, "structure": {"cell": {"a": 7.173, "c": 18.578}, "sites": [["K", "3a", 0, 0, 0], ["Na", "3a", 0, 0, 0.4828], ["Ca", "3a", 0, 0, 0.2788], ["Ca", "3a", 0, 0, 0.7851], ["Cl", "9b", 0.0124, 0.3709, 0.5395], ["Cl", "9b", 0.0177, 0.6044, 0.0418]], "relaxed_in": "r²SCAN+rVV10", "before_relaxation": {"source": "a calculated one from the Alexandria database", "space_group": "R3", "cell": {"a": 7.265, "c": 19.023}, "sites": [["K", "3a", 0, 0, 0], ["Na", "3a", 0, 0, 0.4843], ["Ca", "3a", 0, 0, 0.279], ["Ca", "3a", 0, 0, 0.7867], ["Cl", "9b", 0.0112, 0.3739, 0.5398], ["Cl", "9b", 0.017, 0.6002, 0.0423]]}}, "notes_on_the_results": {"notes": ["Through its 6 Cl, Na shares a face with 1 Ca, edges with 3 Ca, and corners with 3 Ca. Through its 6 Cl, Ca1 shares a face with 1 Na, and corners with 3 Na and 6 Ca (Ca–Cl–Ca 138 to 149°). Through its 6 Cl, Ca2 shares edges with 3 Na, and corners with 6 Ca (Ca–Cl–Ca 138 to 149°). That count leaves out K.", "No moments survive from a start with parallel spins.", "The band gap is direct, at Γ."], "on_the_method": {"known_error": "On compounds with a large volume per atom in our tests, it missed measured formation enthalpies by 0.06 eV per atom and volumes by 1.7% on average. Its competing phases and elements may have used any of our builds. Put on one zero, their energies agreed within 0.13 meV per atom in nine of ten, but about one magnetic run in fifty ended in another state."}}, "run_times": {"relaxation_and_ground_state": ["The learned potential PET-MAD, first guess at the structure, which DFT may not use (10 atoms): 15 s on 4 vCPUs (Intel Xeon).", "r²SCAN+rVV10 single point, 2 runs (10 atoms): 8 s (50 k-points, spin-polarised) and 17 s (162 k-points) on 4 vCPUs.", "r²SCAN+rVV10 relaxation (10 atoms, 50 k-points, 5 steps): 5 s on 16 vCPUs (AMD EPYC).", "r²SCAN+rVV10 single point with band energies, 2 runs (10 atoms, 50 k-points): 5 s (bands at 3 k-points) and 10 s (bands at 40 k-points) on 4 vCPUs (AMD EPYC).", "Together these used 5.0 vCPU-minutes."]}}